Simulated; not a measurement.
{"formula": "BaSrGe", "space_group": "Pnma", "property": "band gap under pressure", "method": {"name": "r²SCAN, from cells of slightly less and more volume with the shape and atoms relaxed, at 0 K", "program": "dft", "known_error": "In our tests of r²SCAN on nine mostly stiff crystals without moments, the gap's dE/d ln V was on average 1.0 eV from the measured one and its dE/dP 7 meV per GPa, though a soft crystal's error per GPa can be many times that."}, "caution": "The crystal's structure or ground state is in some doubt; see the notes after the results.", "structure": {"cell": {"a": 8.626, "b": 5.272, "c": 9.626}, "sites": [["Ba", "4c", 0.0257, 0.25, 0.1753], ["Sr", "4c", 0.1447, 0.25, 0.5796], ["Ge", "4c", 0.2671, 0.25, 0.8978]], "relaxed_in": "r²SCAN", "starting_structure": "a calculated one from the Open Quantum Materials Database"}, "values": {"gap_slope_with_pressure_meV_per_GPa": -54.3, "gap_slope_with_log_volume_eV": 1.53, "least_direct_gap_slope_with_log_volume_eV": 1.53, "hydrostatic_bulk_modulus_GPa": 28.2}, "ground_state": {"method": "r²SCAN", "program": "dft", "energy_above_hull_meV_per_atom": 0, "band_gap_eV": 0.19, "magnetic_order": "none"}, "notes_on_the_results": {"notes": ["With 1% less and more volume (steps of 0.01 in ln V), and the shape and atoms relaxed, the pressure changes by +0.29 and −0.28 GPa, which is a bulk modulus of 28.2 GPa. Each 1% of volume changes a by 0.39%, b by 0.33% and c by 0.28%.", "The r²SCAN gap changes by −16 meV when squeezed and by +14 meV when stretched, so dE/d ln V is 1.53 eV and dE/dP is −54.3 meV per GPa.", "The gap stays direct, so the least direct gap has nearly the same slope.", "The remaining notes are on the crystal's structure and ground state.", "Learned potentials relaxed some other structures of this formula and put them higher, and DFT didn't calculate them, so one may still be lower.", "In r²SCAN, a gap as narrow as this crystal's is often half the real one, or less."]}, "run_times": {"this_property": ["r²SCAN relaxation in a fixed cell, 6 runs (12 atoms, 90 k-points): from 10 s (1 step) to 21 s (4 steps) on 16 vCPUs (AMD EPYC), summing to 87 s.", "r²SCAN single point with band energies, 2 runs (12 atoms, 54 k-points): 12 s (bands at 87 k-points) and 19 s (bands at 78 k-points) on 16 vCPUs (AMD EPYC).", "Together these used 31 vCPU-minutes."]}}